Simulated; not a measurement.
{"formula": "CaBi2Ta2O9", "space_group": "Cmc2_1", "property": "point defect", "of": {"defect": "Ta vacancy"}, "method": {"name": "HSE06 supercell at one k-point, with the atoms held where r²SCAN left them after a search in PBEsol, and corrected for its size", "program": "VASP 6.6.1, with our DFT code for the band gap and the permittivities, and pydefect 0.10.1 for the correction", "known_error": "This sort of defect wasn't checked systematically, but donors' levels deeper than 0.1 eV were 0.3 eV from measured ones on average, and anion vacancies' 0.5 eV."}, "notes": ["Charges from +3 to −5 were calculated, in a supercell of 112 atoms whose images lie 11.0 Å apart. There, at one mean-value k-point, away from Γ, VASP relaxed 86 defect structures with PBEsol, and then, with r²SCAN, the best at each charge that the defect held. A relaxation stops, often at its first step in the second functional, once it is predicted to gain under 4 meV more in the first or 8 meV in the second, and that gain is counted. One that runs out of steps may have up to 50 meV left. The size correction (after Kumagai and Oba) uses a static permittivity of 55 to 68 by axis.", "Each charge's spin was chosen at a k-point that splits degenerate levels, and in PBEsol unless another came close there, so a higher one may be the true one. Only the nearest neighbours are listed, so longer bonds may be left out.", "In such a compound of Bi and Ta, HSE06's gap may be too wide as well as too narrow, and the levels' depths err with it.", "The remaining notes are on the crystal's structure and ground state.", "With spin–orbit coupling a gap in r²SCAN is usually too narrow, so it needn't be nearer the real one than the gap without."], "caution": "Some of these results are doubtful; see the notes after them.", "values": {"host_band_gap_eV": 4.25, "stable_charges": null, "transition_levels": [{"charges": "+3/+2", "above_valence_band_eV": 0.65, "below_conduction_band_eV": 3.6}, {"charges": "+2/0", "above_valence_band_eV": null, "below_conduction_band_eV": null}, {"charges": "0/-1", "above_valence_band_eV": 1.33, "below_conduction_band_eV": 2.92}, {"charges": "-1/-2", "above_valence_band_eV": 1.61, "below_conduction_band_eV": 2.64}, {"charges": "-2/-5", "above_valence_band_eV": null, "below_conduction_band_eV": null}]}, "structure": {"cell": {"a": 25.101, "b": 5.435, "c": 5.491}, "sites": [["Ca", "4a", 0, 0.2447, 0], ["Bi", "8b", 0.1989, 0.2213, 0.0418], ["Ta", "8b", 0.0815, 0.2525, 0.4659], ["O", "4a", 0, 0.3274, 0.4297], ["O", "8b", 0.0615, 0.0371, 0.7342], ["O", "8b", 0.0858, 0.4483, 0.1515], ["O", "8b", 0.1543, 0.1722, 0.4522], ["O", "8b", 0.251, 0.484, 0.2635]], "relaxed_in": "r²SCAN", "starting_structure": "a measured one from the Crystallography Open Database"}, "ground_state": {"method": "r²SCAN", "program": "our DFT code", "energy_above_hull_meV_per_atom": 0, "magnetic_order": "none"}, "notes_on_the_results": {"notes": ["VASP then ran HSE06 on ten of the defect's structures and on the perfect cell, with the atoms held. Those are the states that were stable in r²SCAN or might become so, and the hybrid hasn't tested any other charge. The valence-band top is the perfect cell's highest level, moved by r²SCAN's step from its k-point to the true top, and the gap of 4.3 eV is HSE06's by our DFT code. These values leave out spin–orbit coupling, which narrows the ground state's gap by 0.15 eV.", "The study in r²SCAN has these doubts. The closed shell at a charge of +1 came out unstable beside a stable open one, from whose structure it wasn't started. So a lower form or spin of it may have been missed, and its energy and levels aren't settled. The closed shell at a charge of −3 came out unstable beside a stable open one, from whose structure it wasn't started. So a lower form or spin of it may have been missed, and its energy and levels aren't settled. That charge may be the lowest in mid-gap, so the energy there isn't settled. With the Fermi level at the valence-band top, Bi on Ta's site and a distant vacancy of Bi together cost 1.4 eV less, so there this vacancy may turn into such a pair. The hybrid ran only on its structures, so a level beside a charge of +1 and −3 isn't settled here either.", "As the Fermi level rises through the gap, the defect's charge seems to go from +3 to +2, then 0, then −1, then −2, then −5. (+3/+2) lies 0.65 eV above the valence-band top and 3.60 eV below the conduction-band bottom. (+2/0) isn't settled, and came out 0.91 eV above the valence-band top and 3.35 eV below the conduction-band bottom. It takes more than one electron at once (negative U), and there the charge +1 lies 0.10 eV higher. (0/−1) lies 1.33 eV above the valence-band top and 2.92 eV below the conduction-band bottom. (−1/−2) lies 1.61 eV above the valence-band top and 2.64 eV below the conduction-band bottom. (−2/−5) isn't settled, and came out 1.88 eV above the valence-band top and 2.37 eV below the conduction-band bottom. It takes more than one electron at once (negative U), and there the charge −3 lies 0.12 eV higher and −4 lies 0.38 eV higher.", "Counting from the valence-band top, the study from r²SCAN's energies, in the same gap, has (+3/0) at 0.97 eV; (0/−1) at 1.32 eV; (−1/−2) at 1.61 eV; (−2/−5) at 1.83 eV. Not all of that study's levels are settled.", "At a charge of −5, its 6 nearest O (at first 1.88 to 2.10 Å away) move about 0.25 Å outwards. At a charge of −2, with one unpaired electron and 91% of the atoms' spin on two O, one O atom nearby moves 1.7 Å, and then has 1 O at 1.36 Å. At a charge of −1, with two unpaired electrons and 94% of the atoms' spin on two O, one O atom nearby moves 1.4 Å, and then has 1 O at 1.23 Å. At a charge of 0, with one unpaired electron and 78% of the atoms' spin on two O, one O atom nearby moves 1.7 Å, and then has 2 O at 1.33 to 1.41 Å. At a charge of +2, with one unpaired electron and 82% of the atoms' spin on three O, one O atom nearby moves 1.4 Å, and then has 1 O at 1.33 Å, while 2 other O atoms move 0.8 to 1.3 Å, and 4 atoms have between them formed 2 O–O bonds of 1.25 to 1.33 Å.", "At a charge of +2, HSE06 leaves a force of 2.2 eV/Å, net of any in the perfect cell, on an atom, so that state might gain up to some tenths of an eV by relaxing.", "At a charge of −3 or above, the vacancy's holes can bond the anions around it in many ways. So further starting structures brought those anions together, or moved one towards the empty site. The most promising new structures, if any, were also relaxed in r²SCAN, and count where it finds them clearly lower. A still lower one isn't ruled out. At a charge of −5 the correction for the cell's size is 1.4 eV. It takes the charge as a point, and hasn't been tested here at so high a charge, so what rests on that state is less sure than usual.", "The remaining notes are on the crystal's structure and ground state.", "Learned potentials relaxed some other structures of this formula and put them higher, and DFT didn't calculate them, so one may still be lower.", "Without spin–orbit coupling, a wide gap in r²SCAN of an oxide of Bi is typically within about 10% of the measured edge of absorption."]}, "run_times": {"this_property": ["Our DFT code, r²SCAN single point (28 atoms, 36 k-points): 22 s on 4 vCPUs (AMD EPYC).", "Our DFT code, HSE06 single point with band energies (28 atoms, 20 k-points, bands at 2 k-points): 2.3 min on 16 vCPUs (AMD EPYC).", "Our DFT code, r²SCAN single point with band energies (28 atoms, 72 k-points, bands at 4 k-points): 21 s on 16 vCPUs (AMD EPYC).", "Our DFT code, r²SCAN DFPT Γ-point phonons, permittivity and Born charges with their ground state (28 atoms, 36 k-points, further k-points of its own for the field's response): 5.5 min on 4 vCPUs (Intel Xeon 6975P-C).", "Our DFT code, r²SCAN DFPT Γ-point phonons with their ground state (28 atoms, 100 k-points): 2.7 min on 16 vCPUs (AMD EPYC).", "pydefect, finite-size charge corrections, 111 runs: 2 to 6 s each on 4 vCPUs (AMD EPYC), summing to 4.8 min.", "Its runs, timed or not, include those on the perfect crystal, and the semilocal search for the defect's structures."]}}